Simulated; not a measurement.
{"formula": "Ca5Al2", "space_group": "Ibam", "property": "optical response and colour of a metal", "method": {"name": "r²SCAN", "program": "dft", "known_error": "In our tests on 21 metals, its reflectance near 633 nm missed the measured one by 4 percentage points in the median, but by 19 to 28 in copper, TiN and AuAl₂, and in an earlier test by 38 in VN."}, "notes": ["The spectrum is that of independent particles, without local fields or spin–orbit coupling. The free electrons' damping isn't calculated, but taken as 0.1 eV. The transitions between bands are smeared by 0.1 eV, and their lifetimes, which would smooth peaks and dips, are left out.", "A reflectance is a flat surface's at normal incidence, and the colour is that of its mirror reflection in daylight. They and ε are means over polarisations. The film is free-standing and has that mean ε, and the sunlight is AM1.5G. The sphere is far smaller than the wavelength, and a value for a range is a mean over photon energy.", "The lowest plasmon is taken as the first energy at which ε₁ rises through zero with an ε₂ under 2, or under 5 if that zero is sharp. The strongest peak of energy loss can lie far higher. Over 8 eV ε₁ often grazes zero, so the plasmon can be many eV wide, and another zero could have counted. Its energy hasn't been tested against measurement."], "structure": {"cell": {"a": 7.873, "b": 15.948, "c": 7.136}, "sites": [["Ca", "4a", 0, 0, 0.25], ["Ca", "8g", 0, 0.2328, 0.25], ["Ca", "8j", 0.149, 0.4176, 0], ["Al", "8j", 0.2462, 0.6227, 0]], "relaxed_in": "r²SCAN", "starting_structure": "a calculated one from the Alexandria database"}, "values": {"unscreened_plasma_energy_of_free_electrons_eV": 1.42, "least_unscreened_plasma_energy_over_polarisations_eV": 1.02, "polarisation_of_plasmon_and_onset": "along c", "lowest_plasmon_eV": 10.51, "interband_onset_eV": null, "reflectance_percent": {"450 nm": 59, "550 nm": 61, "633 nm": 59, "650 nm": 59}, "permittivity_at_633_nm": {"ε1": -6.6, "ε2": 14}, "interband_ε2": {"0.5 eV": 39, "0.75 eV": 38, "1 eV": 34, "1.25 eV": 32, "1.5 eV": 28, "2 eV": 14, "3 eV": 5.2, "5 eV": 3.0}, "plasmonic_quality_−ε1/ε2_at_633_nm": 0.46, "colour_CIELAB": {"L*": 82, "a*": -2, "b*": 2, "C*": 3}, "sunlight_absorbed_by_an_opaque_piece_percent": 41, "daylight_through_a_10_nm_film_percent": 33, "width_of_hyperbolic_range_eV": 0.0, "absorption_of_a_small_sphere_in_water_um2_per_um3": {"400 to 700 nm": 29, "700 to 1350 nm": 5.6}, "mean_interband_ε2_from_800_to_2500_nm": 34}, "ground_state": {"method": "r²SCAN", "program": "dft", "energy_above_hull_meV_per_atom": 24, "magnetic_order": "none"}, "notes_on_the_results": {"notes": ["The free electrons' plasma energy is 1.42 eV (1.5 along a, 1.0 along b and 1.7 along c). The plasmon is given for light polarised along c, where the crystal conducts best. That polarisation's ε₁ first rises through zero at 0.15 eV, but with an ε₂ of 81 that is too damped to count as a plasmon. The lowest zero that is sharp, or has little loss, is the plasmon at 10.51 eV.", "Up to 8 eV, the mean ε₂ of the transitions between bands has a local peak of 4.0 at 5.7 eV. For light polarised along c, the ε₂ of the transitions between bands is already over 1 at 0.3 eV, the lowest energy that is looked at, so no onset is given. A clear window, in which it stays under 1 just above the plasmon, is looked for only where the plasmon lies under 5 eV.", "At 633 nm, by axis, ε is −12 + 18i along a, −9.8 + 13i along b and 1.8 + 13i along c. Depending on the polarisation, it reflects 67% along a, 66% along b and 44% along c, a contrast of 23 points.", "Between 0.5 and 5 eV, a small sphere of it in water absorbs with its most prominent peak at 4.60 eV, where its cross-section for each volume is 100 μm² per μm³ and ε is −2.0 + 3.6i for the polarisation that absorbs most. The sphere's plasmon needs ε₁ near −3.5 and a small ε₂.", "From 0.70 eV to 1.39 eV, ε₁ is negative for one polarisation and positive for another, and that is the widest of several such stretches. But to count as hyperbolic it has to be larger in size than ε₂ in both, and no such range is 0.05 eV wide. Within that stretch it comes nearest at 1.18 eV, where ε is 8.6 + 38i along a, 12 + 38i along b and −6.7 + 21i along c."]}, "run_times": {"this_property": ["r²SCAN single point with independent-particle optics (14 atoms, 128 k-points, 227 bands, k·p interpolation between the k-points): 3.2 min on 4 vCPUs (AMD EPYC)."]}}